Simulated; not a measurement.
{"formula": "MoNiAu2", "space_group": "P4mm", "property": "relaxed structure and formation energy", "method": {"name": "r²SCAN", "program": "our DFT code", "known_error": "On alloys and other crystals with few anions or none in our tests, it missed measured formation enthalpies by 0.05 eV per atom and volumes by 1.5% on average. Its competing phases and elements may have used any of our builds. Put on one zero, their energies agreed within 0.13 meV per atom in nine of ten, but about one magnetic run in fifty ended in another state."}, "notes": ["A learned potential took the relaxation's first steps, and DFT finished it. No distortion of lower symmetry was looked for, except any that an order of spins or orbitals brings, so the crystal may be unstable against one.", "The values with spin–orbit coupling rest on a further run, with no atom moved. All the others leave it out. In our tests on six compounds, our DFT code and VASP differed by 0.01 eV per atom on average in the coupling's effect on the formation energy.", "The hull is built from a list of measured and predicted phases of these elements, in the same method. Most of those were relaxed by a learned potential and then loosely by DFT, which in a few left the potential's cell as it was.", "In our tests the cohesive energies of 22 transition metals missed by 0.4 eV per atom on average, and a compound carries its elements' errors in proportion.", "The states at the Fermi level are averaged over about 0.1 eV.", "A label such as Au1 counts that element's sites, in the structure's order.", "The formation energy is relative to bcc Mo, ferromagnetic fcc Ni and fcc Au.", "Our list of phases has no other structure of this formula, so none was compared."], "structure": {"cell": {"a": 2.766, "c": 7.92}, "sites": [["Mo", "1a", 0, 0, 0], ["Ni", "1b", 0.5, 0.5, 0.2079], ["Au", "1a", 0, 0, 0.4445], ["Au", "1b", 0.5, 0.5, 0.7324]], "relaxed_in": "r²SCAN", "before_relaxation": {"source": "a calculated one from the Alexandria database", "space_group": "P4mm", "cell": {"a": 2.799, "c": 7.981}, "sites": [["Mo", "1a", 0, 0, 0], ["Ni", "1b", 0.5, 0.5, 0.2078], ["Au", "1a", 0, 0, 0.4458], ["Au", "1b", 0.5, 0.5, 0.7326]]}}, "values": {"formation_energy_eV_per_atom": 0.092, "energy_above_hull_meV_per_atom": 111, "cohesive_energy_eV_per_atom": 4.19, "band_gap_eV": 0.0, "states_at_fermi_level_per_eV_per_atom": 0.69, "unenhanced_sommerfeld_coefficient_mJ_per_K2_per_mol_of_atoms": 1.63, "density_g_per_cm3": 15.03, "volume_Å3_per_atom": 15.15, "magnetic_order": "none", "formation_energy_with_spin_orbit_eV_per_atom": 0.077, "band_gap_with_spin_orbit_eV": 0.0, "states_at_fermi_level_with_spin_orbit_per_eV_per_atom": 0.71, "dimensions_of_bonding": 3, "is_polar": true, "nearest_neighbours_Å": {"Mo–Ni": 2.56, "Ni–Au": 2.71, "Au–Au": 2.77}, "neighbours": {"Mo": "4 Ni at 2.56 Å, 4 Mo at 2.77 Å and 4 Au at 2.88 Å [cuboctahedron]", "Ni": "4 Mo at 2.56 Å, 4 Au at 2.71 Å and 4 Ni at 2.77 Å [cuboctahedron]", "Au1": "4 Ni at 2.71 Å and 8 Au (4 at 2.77 and 4 at 3.00 Å) [cuboctahedron]", "Au2": "8 Au (4 at 2.77 and 4 at 3.00 Å) and 4 Mo at 2.88 Å [cuboctahedron]"}, "lowest_mixture_of_other_formulas": [{"formula": "Au", "share_of_atoms": 0.5}, {"formula": "MoNi3", "space_group": "Pmmn", "share_of_atoms": 0.333, "formation_energy_eV_per_atom": -0.054, "structure_is_from": "the Materials Project"}, {"formula": "Mo", "share_of_atoms": 0.167}], "energy_above_that_mixture_meV_per_atom": 111}, "notes_on_the_results": {"notes": ["No lower state came from starting with parallel or opposed spins. The first, coarse run had moments, which died in the relaxation."]}, "run_times": {"relaxation_and_ground_state": ["The learned potential PET-OMat, first guess at the structure, which DFT may not use (4 atoms): 9 s on 4 vCPUs (Intel Xeon).", "Our DFT code, r²SCAN single point, 12 runs: from 4 s (4 atoms, 588 k-points, light settings) to 29 s (8 atoms, 400 k-points, spin-polarised, light settings) on 4 vCPUs, summing to 2.2 min.", "Our DFT code, r²SCAN relaxation, 2 runs (4 atoms, 588 k-points, spin-polarised, 6 steps): 19 to 24 s each on 4 vCPUs (AMD EPYC).", "Our DFT code, r²SCAN relaxation (4 atoms, 3,468 k-points, 5 steps): 13 s on 16 vCPUs (AMD EPYC).", "Our DFT code, r²SCAN single point with band energies (4 atoms, 726 k-points, bands at 328 k-points): 22 s on 4 vCPUs (Intel Xeon).", "Our DFT code, r²SCAN single point with density of states (4 atoms, 2,250 k-points): 22 s on 4 vCPUs (Intel Xeon).", "Our DFT code, r²SCAN+SOC single point with density of states (4 atoms, 2,250 k-points): 14 s on 16 vCPUs (AMD EPYC).", "Together these used 22 vCPU-minutes."]}}